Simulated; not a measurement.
{"material": "amorphous SiO₂/largely crystalline HfO₂ with an oxide layer of 75% Nb and 25% Sr", "family": "dipole layers between amorphous silica and largely crystalline hafnia", "design": {"dopant": "Sr", "codopant": "Nb", "share": 75}, "added_cations_1e14_per_cm2": {"Nb": 5.44, "Sr": 1.81}, "method": "Learned potentials made this structure. NEP89 quenched the two films, and PET-MAD relaxed them, and then, with every mass set to 25 u, melted the middle of the stack at 5000 K, held it at 3200 K for 4.5 ps, cooled it to 1400 K in 9 ps and then to 100 K, and relaxed it. r²SCAN at 500 eV (PAW, Γ point, dipole correction) then relaxed it for up to 12 steps, towards 0.12 eV/Å. Atoms tagged 0 stayed where the potentials put them, and those tagged 2 moved as one body. The undoped stacks' and crystalline oxides' values were calculated beforehand in the DFT code, with the same PAW files. A threshold shift is the vacuum step of a blank, which is the same stack with a layer of HfO₂, less this stack's.", "check_against_measurements": "This method missed its check: for six elements, differences between mean shifts were 0.32 V off, where 0.25 was allowed and predicting no change gives 0.44. That supports a large change's direction, and not its size. The other quantities are unchecked. No measured shift was compared for Nb. Measured with Sr alone, in other stacks: the most negative of five caps of unknown dose (Kirsch et al., Applied Physics Letters, 2008), whose shifts were 0.25 to 0.6 V in size (Sivasubramani et al., VLSI Symposium 2007).", "limits": "There is no silicon channel, gate metal or fixed charge, and the layer was put at the interface by hand. The potentials have no explicit long-range electrostatics. PET-MAD's energies favour large dipoles more than r²SCAN's do, so it probably exaggerates differences between layers. The slab's free faces can set its gap. The melt's height is fixed by an assumed volume for each oxide, which the added thickness mostly repeats.", "note": "This is one small glass. Its step scatters from glass to glass by 0.6 to 1.2 V, depending on the layer, so only the mean of many is a prediction. A state's shares are as the DFT code divides it among the atoms, and another division would give other shares.", "zero_of_the_shifts": "The blank only adds HfO₂ to HfO₂, which should shift nothing, yet its vacuum step lies 0.26 ± 0.05 V from that of the stack with no layer, for an unknown cause. So the zero of these shifts is unsure by about that much, and those from the blank were mostly more negative than the measured ones.", "threshold_shift_of_all_cells_V": {"mean": -0.516, "standard_error": 0.071, "cells": 128, "mean_from_the_stack_with_no_layer": -0.252}, "r2SCAN": {"vacuum_step_hafnia_less_silica_eV": -1.244, "slab_gap_eV": 3.8, "highest_filled_state_shares": {"O": 0.96, "Si": 0.0, "Hf": 0.02, "Nb": 0.02, "Sr": 0.0}, "lowest_empty_state_shares": {"O": 0.34, "Si": 0.01, "Hf": 0.05, "Nb": 0.6, "Sr": 0.01}, "threshold_shift_V": -0.276, "largest_force_left_eV_per_angstrom": 0.098, "dopants": {"Nb": {"effective_coordination_number": 4.36, "oxygen_bond_angstrom": 1.894, "share_of_its_oxygens_on_Si": 0.15, "share_of_its_oxygens_on_Hf": 0.58}, "Sr": {"effective_coordination_number": 4.45, "oxygen_bond_angstrom": 2.458, "share_of_its_oxygens_on_Si": 0.0, "share_of_its_oxygens_on_Hf": 0.5}}, "Si_O_Si_bridges": 46, "oxygens_on_one_Si": 4, "O_O_bonds": 0}, "structure_from_the_learned_potentials": {"cell_angstrom": [10.5, 10.5, 30.0], "elements": "O Si O Si O O O Si O O Si Si O O Si Si O Si O Si O O O O O O Si O O Si Si O Si O O O O O O O O O Si O Si Si Si Si O O O O O O O O Si Si O O O O Si Si O O Si O O O O Si O O Hf O Hf O O O O O O O Hf Hf O Hf O O O O O O O O O O O Hf O Hf O O O Hf Hf O Hf O Hf O O O O Hf O O O O O Hf Hf Hf O Hf O Hf O O O O O Hf Hf O Hf Hf Hf O Hf O Hf O O O O O O Nb O Nb O Nb Sr Nb O Nb O O O O Nb O Sr O O O O", "tags": "1001101011100111000101100011100111001000000110010111100010001011001111101211211111111112221221112222222121112221222121212221111122212112222111221111111111111111111111111", "positions_angstrom": [[6.44, 1.581, 12.212], [8.084, 5.656, 6.748], [2.458, 1.23, 7.944], [2.18, 0.342, 11.887], [4.058, 6.023, 10.052], [4.621, 7.228, 5.653], [2.438, 3.043, 10.006], [8.967, 0.831, 7.332], [3.75, 7.323, 12.216], [5.684, 8.465, 10.709], [2.952, 3.226, 11.52], [7.81, 8.662, 6.949], [7.625, 8.585, 8.583], [8.509, 6.561, 10.889], [3.01, 6.178, 11.282], [6.686, 9.32, 9.744], [8.011, 5.58, 8.376], [2.859, 3.557, 5.915], [8.404, 7.239, 6.421], [9.081, 6.374, 12.416], [5.014, 1.647, 7.391], [10.407, 7.338, 12.577], [8.898, 2.122, 11.387], [6.356, 9.006, 6.318], [0.539, 3.223, 8.113], [4.599, 8.04, 8.116], [5.989, 2.822, 11.264], [9.407, 4.266, 10.068], [8.084, 6.831, 13.577], [5.016, 5.669, 6.067], [3.93, 6.607, 8.543], [7.098, 3.992, 11.434], [1.216, 7.39, 9.315], [2.523, 4.77, 11.935], [9.648, 1.973, 6.384], [4.716, 5.544, 7.645], [1.298, 0.608, 10.539], [10.43, 6.488, 9.1], [6.643, 5.344, 5.983], [5.637, 10.237, 8.906], [2.336, 6.854, 8.3], [2.965, 3.714, 7.526], [6.07, 1.26, 8.538], [5.565, 1.337, 16.884], [4.59, 8.764, 11.876], [10.417, 3.417, 6.594], [4.815, 8.59, 6.587], [10.422, 8.986, 12.718], [9.85, 0.458, 8.627], [9.917, 9.52, 11.209], [8.611, 0.492, 13.251], [2.471, 1.897, 12.37], [1.753, 7.042, 10.793], [3.967, 4.629, 5.32], [7.546, 1.38, 7.89], [0.984, 8.976, 9.192], [7.893, 0.909, 11.898], [3.644, 0.997, 6.802], [3.87, 9.921, 6.372], [9.304, 4.615, 6.363], [4.538, 3.305, 11.655], [1.226, 3.705, 5.611], [9.072, 5.769, 9.57], [8.712, 3.734, 11.418], [8.76, 9.914, 6.544], [3.258, 1.998, 5.555], [0.149, 10.187, 9.855], [5.328, 8.739, 13.294], [5.968, 2.312, 9.736], [9.351, 4.732, 12.593], [4.822, 5.372, 13.707], [2.073, 2.758, 8.479], [1.448, 6.374, 16.976], [3.268, 9.098, 22.858], [8.644, 3.836, 19.391], [8.499, 5.238, 20.907], [1.515, 7.984, 23.144], [1.48, 7.524, 20.979], [1.488, 10.441, 20.864], [7.173, 2.321, 18.843], [8.469, 7.791, 20.862], [5.094, 7.851, 20.952], [6.134, 7.248, 15.469], [2.42, 4.89, 19.735], [3.144, 1.293, 20.557], [3.452, 6.295, 20.601], [8.614, 10.486, 20.586], [10.266, 0.071, 24.246], [8.514, 4.169, 24.673], [5.013, 4.168, 24.68], [6.584, 10.128, 19.274], [8.517, 1.363, 24.621], [1.518, 9.423, 24.67], [5.095, 5.28, 20.733], [10.253, 2.478, 19.075], [10.353, 5.01, 19.173], [10.265, 9.099, 22.857], [8.514, 9.421, 24.672], [5.015, 6.611, 24.623], [3.267, 5.318, 24.248], [10.262, 1.321, 22.662], [3.268, 0.068, 24.249], [1.512, 6.613, 24.615], [8.641, 3.666, 17.266], [1.511, 1.364, 24.619], [8.712, 9.208, 18.961], [10.11, 6.525, 20.532], [9.656, 9.043, 14.211], [6.766, 0.069, 24.249], [3.268, 3.849, 22.858], [8.514, 2.733, 23.147], [3.605, 10.112, 19.604], [6.762, 3.85, 22.859], [3.267, 1.322, 22.667], [5.016, 9.42, 24.676], [10.333, 1.104, 20.547], [6.76, 6.572, 22.667], [3.215, 7.626, 19.054], [6.763, 9.1, 22.857], [1.484, 2.538, 21.035], [10.265, 6.571, 22.662], [8.514, 7.984, 23.146], [6.764, 5.318, 24.251], [1.542, 9.024, 19.382], [8.505, 2.504, 21.025], [8.028, 7.982, 15.207], [2.649, 2.074, 18.769], [5.069, 8.846, 19.113], [1.518, 4.171, 24.672], [3.267, 6.572, 22.665], [5.019, 1.362, 24.625], [2.005, 9.123, 17.39], [8.517, 6.61, 24.616], [6.417, 6.041, 17.224], [6.777, 6.317, 20.517], [10.266, 3.847, 22.857], [5.015, 7.982, 23.148], [1.517, 2.733, 23.145], [10.266, 5.319, 24.246], [3.108, 7.474, 15.033], [6.886, 1.22, 20.504], [6.949, 9.77, 15.024], [5.014, 2.732, 23.149], [6.764, 1.324, 22.665], [3.834, 0.286, 14.949], [6.099, 4.209, 16.344], [8.348, 6.593, 16.554], [5.03, 1.999, 20.932], [8.727, 9.551, 16.771], [7.019, 2.752, 16.914], [10.485, 1.134, 15.488], [2.865, 7.409, 16.954], [4.435, 6.297, 17.277], [4.724, 7.021, 14.185], [10.21, 5.018, 16.088], [1.406, 3.559, 18.854], [1.39, 3.579, 17.057], [5.306, 10.336, 15.829], [6.709, 7.543, 18.75], [1.305, 9.873, 12.893], [10.429, 10.321, 18.883], [10.257, 7.86, 19.029], [8.949, 0.336, 15.182], [3.574, 10.002, 11.587], [2.101, 1.044, 16.548], [4.741, 9.056, 17.09], [7.029, 5.032, 18.877], [7.798, 1.843, 15.466], [7.562, 10.312, 10.714]]}, "structure_after_r2SCAN": {"cell_angstrom": [10.5, 10.5, 30.0], "elements": "O Si O Si O O O Si O O Si Si O O Si Si O Si O Si O O O O O O Si O O Si Si O Si O O O O O O O O O Si O Si Si Si Si O O O O O O O O Si Si O O O O Si Si O O Si O O O O Si O O Hf O Hf O O O O O O O Hf Hf O Hf O O O O O O O O O O O Hf O Hf O O O Hf Hf O Hf O Hf O O O O Hf O O O O O Hf Hf Hf O Hf O Hf O O O O O Hf Hf O Hf Hf Hf O Hf O Hf O O O O O O Nb O Nb O Nb Sr Nb O Nb O O O O Nb O Sr O O O O", "tags": "1001101011100111000101100011100111001000000110010111100010001011001111101211211111111112221221112222222121112221222121212221111122212112222111221111111111111111111111111", "positions_angstrom": [[6.474, 1.586, 12.23], [8.084, 5.656, 6.748], [2.458, 1.23, 7.944], [2.189, 0.354, 11.86], [4.07, 6.028, 10.05], [4.621, 7.228, 5.653], [2.452, 3.059, 9.999], [8.967, 0.831, 7.332], [3.781, 7.348, 12.207], [5.706, 8.481, 10.717], [2.959, 3.234, 11.518], [7.81, 8.662, 6.949], [7.625, 8.585, 8.583], [8.485, 6.591, 10.86], [3.035, 6.195, 11.287], [6.7, 9.335, 9.748], [8.011, 5.58, 8.376], [2.859, 3.557, 5.915], [8.404, 7.239, 6.421], [9.055, 6.415, 12.386], [5.014, 1.647, 7.391], [10.403, 7.345, 12.541], [8.91, 2.152, 11.395], [6.356, 9.006, 6.318], [0.539, 3.223, 8.113], [4.599, 8.04, 8.116], [5.997, 2.811, 11.273], [9.406, 4.284, 10.073], [8.044, 6.923, 13.509], [5.016, 5.669, 6.067], [3.93, 6.607, 8.543], [7.087, 4.0, 11.419], [1.219, 7.391, 9.32], [2.547, 4.783, 11.94], [9.648, 1.973, 6.384], [4.716, 5.544, 7.645], [1.302, 0.621, 10.516], [10.43, 6.488, 9.1], [6.643, 5.344, 5.983], [5.637, 10.237, 8.906], [2.336, 6.854, 8.3], [2.965, 3.714, 7.526], [6.07, 1.26, 8.538], [5.682, 1.43, 16.789], [4.606, 8.799, 11.874], [10.417, 3.417, 6.594], [4.815, 8.59, 6.587], [10.438, 8.995, 12.692], [9.85, 0.458, 8.627], [9.922, 9.525, 11.191], [8.682, 0.472, 13.223], [2.454, 1.908, 12.357], [1.773, 7.052, 10.794], [3.967, 4.629, 5.32], [7.546, 1.38, 7.89], [0.984, 8.976, 9.192], [7.93, 0.92, 11.904], [3.644, 0.997, 6.802], [3.87, 9.921, 6.372], [9.304, 4.615, 6.363], [4.543, 3.281, 11.669], [1.226, 3.705, 5.611], [9.068, 5.781, 9.568], [8.7, 3.759, 11.42], [8.76, 9.914, 6.544], [3.258, 1.998, 5.555], [0.153, 10.191, 9.846], [5.336, 8.816, 13.295], [5.963, 2.297, 9.745], [9.321, 4.778, 12.583], [4.893, 5.398, 13.681], [2.073, 2.758, 8.479], [1.566, 6.498, 17.068], [3.377, 9.199, 22.837], [8.743, 3.939, 19.365], [8.608, 5.346, 20.882], [1.625, 8.085, 23.123], [1.58, 7.646, 20.964], [1.604, 10.56, 20.834], [7.274, 2.412, 18.8], [8.581, 7.897, 20.845], [5.212, 7.953, 20.925], [6.18, 7.311, 15.452], [2.475, 5.019, 19.776], [3.267, 1.401, 20.532], [3.562, 6.41, 20.586], [8.704, 10.592, 20.586], [10.375, 0.172, 24.226], [8.624, 4.27, 24.652], [5.123, 4.269, 24.659], [6.677, 10.234, 19.265], [8.627, 1.464, 24.601], [1.627, 9.524, 24.65], [5.194, 5.384, 20.701], [10.365, 2.579, 19.058], [10.444, 5.111, 19.135], [10.374, 9.199, 22.836], [8.624, 9.521, 24.652], [5.124, 6.712, 24.602], [3.376, 5.419, 24.228], [10.372, 1.422, 22.641], [3.377, 0.168, 24.228], [1.622, 6.713, 24.595], [8.752, 3.771, 17.242], [1.621, 1.465, 24.598], [8.785, 9.292, 18.984], [10.225, 6.619, 20.504], [9.725, 9.044, 14.205], [6.875, 0.17, 24.228], [3.377, 3.95, 22.837], [8.623, 2.834, 23.126], [3.743, 10.228, 19.596], [6.871, 3.95, 22.838], [3.377, 1.422, 22.646], [5.125, 9.52, 24.655], [10.429, 1.204, 20.528], [6.87, 6.673, 22.646], [3.317, 7.75, 19.051], [6.872, 9.201, 22.836], [1.589, 2.646, 21.004], [10.374, 6.672, 22.642], [8.624, 8.085, 23.126], [6.873, 5.418, 24.23], [1.634, 9.132, 19.373], [8.604, 2.61, 20.997], [8.062, 8.055, 15.158], [2.798, 2.203, 18.754], [5.175, 8.943, 19.075], [1.628, 4.271, 24.652], [3.376, 6.673, 22.644], [5.128, 1.463, 24.604], [2.118, 9.242, 17.387], [8.626, 6.71, 24.596], [6.517, 6.124, 17.207], [6.878, 6.419, 20.496], [10.376, 3.948, 22.836], [5.125, 8.082, 23.127], [1.626, 2.834, 23.124], [10.376, 5.419, 24.225], [3.188, 7.467, 15.031], [6.988, 1.332, 20.477], [7.035, 9.849, 14.967], [5.124, 2.832, 23.128], [6.873, 1.424, 22.644], [3.906, 0.367, 14.887], [6.217, 4.301, 16.314], [8.427, 6.691, 16.513], [5.143, 2.116, 20.924], [8.798, 9.645, 16.753], [7.141, 2.839, 16.872], [10.65, 1.119, 15.395], [2.979, 7.528, 16.956], [4.549, 6.419, 17.328], [4.79, 7.049, 14.147], [10.339, 5.171, 16.142], [1.519, 3.658, 18.868], [1.498, 3.684, 17.068], [5.388, 10.421, 15.755], [6.837, 7.656, 18.725], [1.336, 9.854, 12.847], [10.508, 10.412, 18.888], [10.352, 7.955, 19.013], [9.07, 0.376, 15.175], [3.588, 10.028, 11.548], [2.235, 1.171, 16.537], [4.834, 9.165, 17.055], [7.125, 5.129, 18.864], [7.97, 1.918, 15.454], [7.581, 10.338, 10.702]]}, "run_times": ["melt and quench of 2 cells with the learned potential PET-MAD, 64 runs (169 atoms): 2,205 to 4,944 s each on 4 vCPUs (AMD EPYC, Intel Xeon).", "r²SCAN relaxation, 128 runs (169 atoms): 111 to 1,099 s each on 16 vCPUs (AMD EPYC, Intel Xeon).", "HSE06 single point, 4 runs (169 atoms): 455 to 618 s each on 16 vCPUs (AMD EPYC)."]}